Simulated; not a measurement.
{"formula": "GdCuGe", "space_group": "P6_3/mmc", "property": "surface energy and work function", "of": {"face": "(1 0 -1 0)", "terminations": ["2 Gd, with CuGe at 1.21 Å beneath it as cut", "CuGe, with CuGe at 1.21 Å beneath it as cut"]}, "method": {"name": "r²SCAN on a slab", "program": "dft", "known_error": "In our r²SCAN tests on four faces of Fe and Ni, work functions were 0.25 to 1.0 eV too low, and Fe's mean surface energy matched measurement; other magnets' are untested."}, "notes": ["The slab was started in the crystal's magnetic order, and no other was tried at the face.", "The surface stress is rough: in our test on one face of a metal, it went from 0.8 to 1.9 N/m with the mesh and the thickness.", "The moments are sizes, for each element's outermost atoms, however deep those lie. Each is within a sphere whose radius is about 0.4 of its atom's shortest bond, so a change in that bond at the face changes the value by that alone.", "The cut breaks 18.6 Gd–Cu (3.09 Å), 18.6 Gd–Ge (3.09 Å) and 6.2 Cu–Ge (2.43 Å) bonds per nm², for the two new faces together.", "The slab's two sides differ, so its energy and stress are their means, and any pair of numbers is in the order of the terminations.", "The slab is bare and stoichiometric. A learned potential (PET-OMat, with Tb for Gd) chose its cut and starting positions, from which r²SCAN relaxed it, with its middle held. A reconstruction may have been missed, and no other thickness was tried.", "The remaining notes are on the crystal's structure and ground state.", "r²SCAN can choose the wrong magnetic order in a metal."], "caution": "The crystal's structure or ground state is in some doubt; see the notes after the results.", "structure": {"cell": {"a": 4.205, "c": 7.67}, "sites": [["Gd", "2a", 0, 0, 0], ["Cu", "2c", "1/3", "2/3", 0.25], ["Ge", "2d", "1/3", "2/3", 0.75]], "relaxed_in": "r²SCAN", "starting_structure": "a calculated one from the Open Quantum Materials Database", "slab": {"atoms": 36, "thickness_A": 10.9, "surface_cell": {"a": 4.2, "b": 15.34, "gamma": 90.0}}}, "values": {"mean_surface_energy_J_per_m2": 1.87, "work_function_eV": [2.64, 4.55], "mean_tensile_surface_stress_averaged_over_directions_N_per_m": 0.4, "outer_atoms_move_out_from_slab_middle_A": [{"Gd": -0.24}, {"Cu": -0.23, "Ge": -0.12}], "moment_within_spheres_of_topmost_atoms_μB": [{"Gd": 7.15}, {"Gd": 7.1}], "their_moment_within_spheres_in_the_crystal_μB": [{"Gd": 7.09}, {"Gd": 7.09}]}, "ground_state": {"method": "r²SCAN", "program": "dft", "energy_above_hull_meV_per_atom": 0, "magnetic_order": "antiferromagnetic", "kind_of_order_is_decided_in_this_method": false}, "notes_on_the_results": {"notes": ["Another cut of this face gives 1.77 J/m².", "The remaining notes are on the crystal's structure and ground state.", "The magnetic order is undecided, since the lowest states are too close to rank with confidence."]}, "run_times": {"this_property": ["The learned potential PET-OMat, first guess at the structure, which DFT may not use (12 atoms): 8 s on 4 vCPUs (AMD EPYC).", "The learned potential PET-OMat, screening and relaxations of candidate slabs, 3 runs (at most 96 atoms): from 27 s (1 face) to 3.6 min (13 faces) on 16 vCPUs, summing to 5.0 min.", "r²SCAN relaxation in a fixed cell, 5 runs (spin-polarised, cell with vacuum, 5 steps): from 46 s (12 atoms, 81 k-points) to 8.5 min (48 atoms, 18 k-points) on 16 vCPUs (Intel Xeon), summing to 21 min.", "r²SCAN single point, 9 runs (spin-polarised): from 42 s (12 atoms, 169 k-points, cell with vacuum) to 7.4 min (48 atoms, 39 k-points, cell with vacuum) on 16 vCPUs (Intel Xeon), summing to 34 min.", "Together these used 16 vCPU-hours.", "These runs were for 5 cuts of its faces together."]}}